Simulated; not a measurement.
{"guest": "N", "face": "Ru(10-10)", "about": "N on the face and between the atoms under it. That bears on whether it gathers at the face of a growing film of Ru, or is buried in it.", "coverage": "3 N atoms in the cell, or 4.3 on each nm². One goes under the face while the others stay on their sites.", "method": "Plane-wave PAW DFT in VASP 6.6.1, with its usual datasets at 450 eV. rev-vdW-DF2 made the structures, from the proposals of the learned potential PET-MAD. RPBE, BEEF-vdW and r²SCAN+rVV10 are single points on those, with all lengths scaled to each one's own lattice. The face is an ideal one, in a small cell with no other defect, and energies are electronic unless they say otherwise. The slab is Ru60, 10.0 Å thick with its lowest 18 atoms held, in a cell of 0.69 nm² by 23.7 Å. Its k-mesh is 3×3 for structures and 4×4 shifted for energies, which are extrapolated from a Gaussian smearing of 0.2 eV, and have a dipole correction. The slab's runs have no spin, and each state was tested for a magnet from one start in rev-vdW-DF2. Against rev-vdW-DF2's, lengths are +0.9% in RPBE, +0.8% in BEEF-vdW, -0.3% in r²SCAN+rVV10. A depth is measured from the surface that a ball of radius 4 Å traces as it rolls over the film's nuclei. An atom is on the face where that is negative, shallow down to 2.15 Å, and deep from there to 4.3 Å.", "search": "PET-MAD relaxed 64 layers on the lone atom's sites, and DFT 3 of them. The layer is the lowest whose atoms all stay apart and on the face. The atom that goes under is PET-MAD's most weakly bound, among those whose removal moves no other by over 0.9 Å, if there are any. PET-MAD relaxed 414 starts of that atom, on the face and under it, and found 51 minima that leave the other atoms on their sites. DFT relaxed the lowest few of each zone, and also started in up to three shallow holes where PET-MAD has no minimum. A zone's state is the lowest that ended there. Any structure in which whole planes of the film had slid was set aside, even if lower, since these values are for the unfaulted film. PET-MAD then tried 96 bands between near minima, and 48 pushes of the atom. A top is the highest saddle that DFT converged on the lowest route that was found between two states, and was followed down on both sides. A route may begin at any site on the face whose depth is less than −0.8 Å, since moves along the face are taken to be easier. A lower state or route may exist, and a hop this near the face needn't have the bulk's barrier. Last, as a test, each buried state with a film atom over 0.6 Å off its clean site was shaken at random, by about 0.08 Å an atom, and relaxed again. One such shake can miss an unstable state.", "known_errors": ["Our check against measurements, mostly quoted ones, had only lone atoms in pure metals, with no halogen and only two on a lattice site. It added the interstitials' zero-point energies. For the deepest H's energy against the enthalpy of solution in the bulk, in 14 cases (H), rev-vdW-DF2 was off by a mean 0.11 eV (24% of their mean size), and by 21% in the changes between them, which met our mark. The first figure is 42% in RPBE, 52% in BEEF-vdW and 23% in r²SCAN+rVV10. For the face's state against the deepest, beside the enthalpy of segregation, in 15 cases (C, S, Si and H), rev-vdW-DF2 was off by a mean 0.29 eV (23% of their mean size), and by 56% in the changes between them, which missed our mark. The first figure is 25% in RPBE, 25% in BEEF-vdW and 30% in r²SCAN+rVV10. Those on a lattice site were off by 0.70 eV (50%) and 0.75 eV (79%), against measurements that we had marked beforehand as weak.", "For the barriers against measured ones, most of which are of diffusion in the bulk and were set beside the inner hop's, in 15 cases (C, H, N and O), rev-vdW-DF2 was off by a mean 0.24 eV (18% of their mean size), and by 34% in the changes between them, which missed our mark. The first figure is 17% in RPBE, 19% in BEEF-vdW and 19% in r²SCAN+rVV10.", "In random samples, the differences between a case's states and tops moved by a mean 0.01 eV (1% of their mean size) and at most 0.10 eV, in 174 cases, with two more k-points each way in rev-vdW-DF2. Lone atoms' formation energies then moved by a mean 0.01 eV (1% of their mean size) and at most 0.14 eV, in 171 cases. The Bader charges' grid wasn't tested.", "Our DFT code, a second code with its own datasets, differed on the energies between states and tops by a mean 0.02 eV (1% of their mean size) and at most 0.14 eV, in 122 cases, and in r²SCAN+rVV10 by a mean 0.02 eV (1% of their mean size) and at most 0.15 eV, in 122 cases. It didn't repeat the formation energies.", "On lattice sites, a larger slab moved those differences in rev-vdW-DF2 by a mean 0.11 eV (13% of their mean size) and at most 0.53 eV, in 18 cases, and the formation energies by a mean 0.09 eV (5% of their mean size) and at most 0.59 eV, in 20 cases.", "Between the atoms, a larger slab moved those differences in rev-vdW-DF2 by a mean 0.08 eV (4% of their mean size) and at most 0.37 eV, in 9 cases, and the formation energies by a mean 0.05 eV (4% of their mean size) and at most 0.20 eV, in 9 cases.", "With three times the starts, on the same potential, 1 of 119 states and 1 of 15 tops were new or over 0.05 eV lower."], "states": {"on the face": {"mean_formation_energy_eV": {"from": "NH3 less 3/2 H2, in the gas", "rev-vdW-DF2": 0.13, "RPBE": 0.49, "BEEF-vdW": 0.31, "r²SCAN+rVV10": 0.22, "range": "0.36 eV, 125% of their mean size", "signs": "agree"}, "in_rev-vdW-DF2": {"depth_Å": -1.41, "height_over_the_clean_face's_outermost_atoms_Å": 0.95, "nearest_neighbours_Å": {"Ru": [1.9, 1.92, 1.96]}, "nearest_other_guest_Å": 3.54, "bader_charge_e": -0.81, "largest_move_of_a_film_atom_Å": 0.19, "strain_energy_of_the_film_without_its_guests_on_the_structures_mesh_eV": 0.48, "wavenumbers_cm-1": "393 455 570", "it_and_its_neighbours_Å": "N 0.00 0.00 0.95; Ru 1.33 -1.01 0.04; Ru -1.43 -1.03 0.19; Ru -0.11 1.16 -0.63; N -2.91 -2.02 0.93; N 2.63 4.20 0.93"}}, "shallow": {"energy_over_that_on_the_face_eV": {"rev-vdW-DF2": 1.51, "RPBE": 1.63, "BEEF-vdW": 1.51, "r²SCAN+rVV10": 1.56, "range": "0.12 eV, 8% of their mean size", "signs": "agree"}, "in_rev-vdW-DF2": {"depth_Å": 0.52, "height_over_the_clean_face's_outermost_atoms_Å": -0.74, "nearest_neighbours_Å": {"Ru": [1.85, 1.97, 1.97, 2.14, 2.22]}, "nearest_other_guest_Å": 3.13, "bader_charge_e": -0.94, "largest_move_of_a_film_atom_Å": 0.82, "strain_energy_of_the_film_without_its_guests_on_the_structures_mesh_eV": 2.02, "wavenumbers_cm-1": "332 500 729", "it_and_its_neighbours_Å": "N 0.00 0.00 -0.74; Ru -0.11 -1.15 0.70; Ru -1.43 1.36 -0.72; Ru 1.39 1.40 -0.73; Ru 1.30 -0.73 -2.27; Ru -1.42 -0.75 -2.28; N 1.60 -1.91 1.17; N -1.37 -4.09 0.96"}}, "deep": {"energy_over_that_on_the_face_eV": {"rev-vdW-DF2": 2.37, "RPBE": 2.49, "BEEF-vdW": 2.41, "r²SCAN+rVV10": 2.49, "range": "0.12 eV, 5% of their mean size", "signs": "agree"}, "in_rev-vdW-DF2": {"depth_Å": 3.24, "height_over_the_clean_face's_outermost_atoms_Å": -3.76, "nearest_neighbours_Å": {"Ru": [2.0, 2.0, 2.0, 2.02, 2.02, 2.04]}, "nearest_other_guest_Å": 5.82, "bader_charge_e": -1.03, "largest_move_of_a_film_atom_Å": 0.18, "strain_energy_of_the_film_without_its_guests_on_the_structures_mesh_eV": 1.09, "wavenumbers_cm-1": "419 533 541", "it_and_its_neighbours_Å": "N 0.00 0.00 -3.76; Ru -0.02 -1.06 -2.06; Ru 1.45 -1.07 -4.63; Ru -1.45 -1.07 -4.62; Ru 1.44 1.13 -2.91; Ru -1.44 1.14 -2.92; Ru 0.00 1.13 -5.45; N -2.72 -2.03 0.97; N 2.73 4.20 0.99"}}}, "barriers": {"rates": "By transition-state theory for one atom, at kT/h over the highest in free energy of the top and the two states, with no tunnelling or count of equivalent paths. Only that atom vibrates, harmonically and as in rev-vdW-DF2, with modes under 50 cm⁻¹ raised to that. At a top it has the two modes across its own motion.", "°C": [200, 300, 400], "from the face to the shallow state": {"route": "PET-MAD's route has 1 saddle. DFT tried the tops of 2 routes.", "inward": {"barrier_eV": {"rev-vdW-DF2": 1.57, "RPBE": 1.64, "BEEF-vdW": 1.53, "r²SCAN+rVV10": 1.61, "range": "0.11 eV, 7% of their mean size"}, "rev-vdW-DF2_zero_point_change_to_the_top_eV": 0.0, "rev-vdW-DF2_prefactor_at_300_°C_per_s": "6.0e+12", "log10_rate_constant_per_s": {"rev-vdW-DF2": [-3.9, -1.0, 1.1], "RPBE": [-4.6, -1.6, 0.6], "BEEF-vdW": [-3.5, -0.6, 1.4], "r²SCAN+rVV10": [-4.4, -1.4, 0.8], "range": [1.1, 1.0, 0.8]}}, "outward": {"barrier_eV": {"rev-vdW-DF2": 0.05, "RPBE": 0.0, "BEEF-vdW": 0.02, "r²SCAN+rVV10": 0.05, "range": "0.05 eV, of values near zero"}, "rev-vdW-DF2_zero_point_change_to_the_top_eV": -0.01, "rev-vdW-DF2_prefactor_at_300_°C_per_s": "6.2e+12", "log10_rate_constant_per_s": {"rev-vdW-DF2": [12.3, 12.4, 12.5], "RPBE": [12.9, 12.9, 12.9], "BEEF-vdW": [12.7, 12.8, 12.8], "r²SCAN+rVV10": [12.3, 12.4, 12.5], "range": [0.6, 0.5, 0.4]}}, "top_in_rev-vdW-DF2": {"depth_Å": 0.18, "height_over_the_clean_face's_outermost_atoms_Å": -0.44, "nearest_neighbours_Å": {"Ru": [1.82, 1.91, 1.92]}, "nearest_other_guest_Å": 3.14, "bader_charge_e": -0.91, "largest_move_of_a_film_atom_Å": 0.87, "strain_energy_of_the_film_without_its_guests_on_the_structures_mesh_eV": 2.17, "wavenumbers_cm-1": "556 796", "it_and_its_neighbours_Å": "N 0.00 0.00 -0.44; Ru -0.08 -1.40 0.72; Ru 1.42 1.24 -0.72; Ru -1.46 1.21 -0.72; N 1.64 -2.15 1.15; N -1.37 -4.25 0.97"}, "minima_on_its_two_sides_in_rev-vdW-DF2": {"outer": {"is": "on the face", "depth_Å": -1.17, "eV_against_the_top_on_the_structures_mesh": -1.44}, "inner": {"is": "shallow", "depth_Å": 0.51, "eV_against_the_top_on_the_structures_mesh": -0.06}}}, "from the shallow state to the deep state": {"route": "PET-MAD's route has 7 saddles, of which DFT tried the highest 4. DFT tried the tops of 2 routes.", "inward": {"barrier_eV": {"rev-vdW-DF2": 2.19, "RPBE": 2.07, "BEEF-vdW": 2.11, "r²SCAN+rVV10": 2.29, "range": "0.22 eV, 10% of their mean size"}, "rev-vdW-DF2_zero_point_change_to_the_top_eV": 0.0, "rev-vdW-DF2_prefactor_at_300_°C_per_s": "5.6e+12", "log10_rate_constant_per_s": {"rev-vdW-DF2": [-10.6, -6.5, -3.6], "RPBE": [-9.3, -5.4, -2.7], "BEEF-vdW": [-9.8, -5.8, -3.1], "r²SCAN+rVV10": [-11.6, -7.4, -4.4], "range": [2.3, 2.0, 1.7]}}, "outward": {"barrier_eV": {"rev-vdW-DF2": 1.33, "RPBE": 1.21, "BEEF-vdW": 1.22, "r²SCAN+rVV10": 1.36, "range": "0.15 eV, 12% of their mean size"}, "rev-vdW-DF2_zero_point_change_to_the_top_eV": 0.0, "rev-vdW-DF2_prefactor_at_300_°C_per_s": "5.9e+12", "log10_rate_constant_per_s": {"rev-vdW-DF2": [-1.5, 1.0, 2.8], "RPBE": [-0.2, 2.1, 3.7], "BEEF-vdW": [-0.2, 2.1, 3.7], "r²SCAN+rVV10": [-1.8, 0.8, 2.6], "range": [1.6, 1.3, 1.1]}}, "top_in_rev-vdW-DF2": {"depth_Å": 2.31, "height_over_the_clean_face's_outermost_atoms_Å": -2.97, "nearest_neighbours_Å": {"Ru": [1.83, 1.85, 1.85]}, "nearest_other_guest_Å": 3.88, "bader_charge_e": -0.92, "largest_move_of_a_film_atom_Å": 0.4, "strain_energy_of_the_film_without_its_guests_on_the_structures_mesh_eV": 2.06, "wavenumbers_cm-1": "719 807", "it_and_its_neighbours_Å": "N 0.00 0.00 -2.97; Ru -0.04 1.63 -2.13; Ru 1.53 -1.02 -3.08; Ru -1.56 -1.00 -3.02; N -0.05 0.33 0.90; N -2.74 -2.01 0.96"}, "minima_on_its_two_sides_in_rev-vdW-DF2": {"outer": {"is": "shallow", "depth_Å": 1.53, "eV_against_the_top_on_the_structures_mesh": -1.72}, "inner": {"is": "deep", "depth_Å": 3.24, "eV_against_the_top_on_the_structures_mesh": -1.27}}}}, "run_times": ["rev-vdW-DF2 single points on a crystal at several volumes in VASP (2 atoms): 370 s on 16 vCPUs (AMD EPYC).", "RPBE single points on a crystal at several volumes in VASP (2 atoms): 45 s on 16 vCPUs (AMD EPYC).", "BEEF-vdW single points on a crystal at several volumes in VASP (2 atoms): 384 s on 16 vCPUs (AMD EPYC).", "r²SCAN+rVV10 single points on a crystal at several volumes in VASP (2 atoms): 132 s on 16 vCPUs (AMD EPYC).", "a search with the learned potential PET-MAD, 9 runs (60 to 63 atoms): 18 to 3,423 s each on 16 vCPUs (AMD EPYC, Intel Xeon).", "rev-vdW-DF2 relaxation of a slab in VASP, with the learned potential PET-MAD choosing the steps, 21 runs (60 to 63 atoms): 735 to 4,280 s each on 16 vCPUs (AMD EPYC, Intel Xeon).", "rev-vdW-DF2 single point on a slab in VASP, with Bader's charges by critic2, 11 runs (60 to 63 atoms): 665 to 1,452 s each on 16 vCPUs (AMD EPYC, Intel Xeon).", "RPBE, BEEF-vdW and r²SCAN+rVV10 single points on a slab in VASP, 6 runs (60 to 63 atoms): 2,669 to 6,864 s each on 16 vCPUs (AMD EPYC, Intel Xeon).", "rev-vdW-DF2 test for spin in VASP (60 atoms): 1,815 s on 16 vCPUs (AMD EPYC).", "rev-vdW-DF2 test for spin, force constants of a guest, and single point without it in VASP, 5 runs (63 atoms): 3,810 to 5,506 s each on 16 vCPUs (AMD EPYC, Intel Xeon).", "rev-vdW-DF2 search for a saddle in VASP, with the learned potential PET-MAD choosing the steps, 7 runs (63 atoms): 2,732 to 4,756 s each on 16 vCPUs (AMD EPYC, Intel Xeon).", "rev-vdW-DF2 relaxations from a saddle's two sides in VASP, with the learned potential PET-MAD choosing the steps, 2 runs (63 atoms): 5,415 to 5,498 s each on 16 vCPUs (AMD EPYC).", "rev-vdW-DF2 relaxation of a molecule, and its single points in four functionals, in VASP, 2 runs (2 to 4 atoms): 132 to 197 s each on 16 vCPUs (AMD EPYC, Intel Xeon)."]}